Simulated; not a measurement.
{"formula": "CrTa3(PO4)6", "space_group": "R3", "property": "piezoelectric response", "method": {"name": "r²SCAN+U (U = 1 eV on Cr), from the Berry phases and stresses of strained cells, the Born charges and the vibrations at Γ, at 0 K, with those charges from Berry phases, and with the electronic permittivity in HSE06, in its magnetic order", "program": "dft", "known_error": "In our tests of r²SCAN on three crystals like wurtzite, d₃₃ was 2 to 20% from the measured one, and a soft crystal's coefficients, or those whose electrons' and atoms' parts largely cancel, can be much further off; none of those tests was on a magnet."}, "notes": ["Perturbation theory here doesn't take r²SCAN with spin, so the electronic permittivity, on which k² and g rest in part, is HSE06's. In our tests HSE06's electronic permittivity was 5% below the measured one in MnO, and 7 to 25% below PBEsol+U's in four oxides.", "The coefficients are the independent ones of one domain, in Voigt's notation, with x along a and y in the plane of a and b. e is for a held strain, and d for a free crystal. Both change sign in the inverted crystal.", "The values leave out spin–orbit coupling.", "The remaining notes are on the crystal's structure and ground state.", "In our tests on oxides, the gap in r²SCAN with a U missed measured ones by 0.5 eV on average, and was about as often too wide as too narrow.", "r²SCAN+U can choose the wrong magnetic order, or give one to a crystal that really has none."], "caution": "Some of these results are doubtful; see the notes after them.", "structure": {"cell": {"a": 8.597, "c": 22.245}, "sites": [["Cr", "3a", 0, 0, 0.0007], ["Ta", "3a", 0, 0, 0.2158], ["Ta", "3a", 0, 0, 0.4986], ["Ta", "3a", 0, 0, 0.7132], ["P", "9b", 0.0041, 0.2795, 0.104], ["P", "9b", 0.0078, 0.7176, 0.6073], ["O", "9b", 0.0115, 0.8194, 0.2649], ["O", "9b", 0.0155, 0.8235, 0.5504], ["O", "9b", 0.0492, 0.2107, 0.7608], ["O", "9b", 0.0576, 0.2098, 0.0511], ["O", "9b", 0.1525, 0.4749, 0.1158], ["O", "9b", 0.1608, 0.4725, 0.8289], ["O", "9b", 0.1818, 0.7223, 0.6156], ["O", "9b", 0.1749, 0.7113, 0.3272]], "relaxed_in": "r²SCAN+U (U = 1 eV on Cr)", "starting_structure": "a guess, made by putting other elements into another crystal's structure, and relaxing or resizing it with learned potentials"}, "values": {"largest_longitudinal_e_C_per_m2": 0.14, "largest_longitudinal_d_pC_per_N": 1.2, "largest_shear_d_pC_per_N": 2.0, "size_of_hydrostatic_d_pC_per_N": 0.1, "largest_longitudinal_g_mV_m_per_N": 14.9, "largest_thickness_coupling_k2_percent": 0.1, "largest_shear_thickness_coupling_k2_percent": 0.2, "largest_clamped_film_e31f_C_per_m2": 0.12, "largest_harvesting_figure_GPa": 0.17, "e_C_per_m2": {"e11": 0.01, "e14": 0.05, "e15": 0.1, "e22": 0.07, "e31": 0.05, "e33": -0.02}, "d_pC_per_N": {"d11": 0.2, "d14": 0.9, "d15": 1.4, "d22": 0.5, "d31": 0.6, "d33": -1.2}, "elastic_constants_GPa": {"C11": 144, "C12": 22.5, "C13": 50.0, "C33": 74.9, "C44": 59.0, "C14": -12.1, "C15": -0.5}}, "ground_state": {"method": "r²SCAN+U", "program": "dft", "energy_above_hull_meV_per_atom": 0, "magnetic_order": "ferromagnetic", "kind_of_order_is_decided_in_this_method": false}, "notes_on_the_results": {"notes": ["The longitudinal e is largest in size along (x, y, z) = (−0.04, 0.90, 0.44), at +0.14 C/m². Of that, −0.01 comes from the electrons with the atoms held, and +0.15 from the atoms' shifts, to which the vibration at 980 cm⁻¹ (70% O and 30% P, by kinetic energy) gives +0.08.", "A plate's most nearly longitudinal thickness vibration has a coupling k² of up to 0.1%, with the plate's normal along (x, y, z) = (−0.03, 0.91, 0.41). Along it, the static permittivity with the cell held is 9.1, and the stiffness against stretching is 163 GPa. A shear thickness vibration's k² is up to 0.2%, with the normal along (x, y, z) = (−1.00, 0.00, 0.06). Its motion is along (x, y, z) = (−0.08, 0.73, −0.67), with an e of 0.12 C/m² in size and a stiffness at zero field of 71.3 GPa. The static permittivity along that normal is 9.1.", "In a film that its substrate holds in the plane, the transverse coefficient e₃₁,f, which is the charge on its faces for a stretch in the plane, is up to 0.12 C/m² in size, with the film's normal along (x, y, z) = (−0.26, 0.80, 0.54). With that normal, e₃₁,f is −0.12 C/m² for a stretch along (x, y, z) = (0.67, −0.25, 0.70), against +0.01 for one across that. Of the −0.12, −0.01 comes from the electrons with the atoms held, and −0.11 from the atoms' shifts, to which the vibration at 177 cm⁻¹ (48% O, 23% Ta, 17% P and 12% Cr, by kinetic energy) gives −0.08. The harvesting figure e₃₁,f²/ε is up to 0.17 GPa, with the normal along (x, y, z) = (−0.27, 0.80, 0.54), where the film's relative permittivity is 9.0.", "In size, the largest longitudinal d is 1.2 pC/N, along c. The largest voltage coefficient g of a plate with electrodes on its faces, which is d over the free crystal's permittivity, both along its normal, is 14.9 mV m/N, along c. The largest shear coefficient of any cut is 2.0 pC/N in size, with the field along (x, y, z) = (0.00, 0.55, 0.83), and the shear in a plane that contains the field. The hydrostatic coefficient, which is the polarisation that an equal pressure on all sides gives, is 0.1 pC/N in size. For a field along the polar axis, in whichever sense gives the larger result, the least of the three principal strain coefficients is −0.6 pC/N. That is no further from zero than its error of 0.8 pC/N, so its sign isn't settled.", "For comparison, the crystal was relaxed again and calculated wholly in PBEsol, with a U of 2.8 eV on Cr. Its volume there is 0.9% larger. Its gap on the k-mesh is then 3.16 eV. That gives a largest longitudinal e of 0.15 C/m² and d of 1.1 pC/N. That relaxation, and any run in PBEsol with phonons or Berry phases, count in this record's times, but not in its values.", "The remaining notes are on the crystal's structure and ground state.", "The magnetic order is undecided, since the lowest states are too close to rank with confidence. The spins lie 8.6 Å or more apart and hardly couple, so they would be paramagnetic at all but the lowest temperatures."]}, "run_times": {"this_property": ["r²SCAN+U finite-difference Γ-point phonons with their ground state (34 atoms, 25 k-points, spin-polarised): 17 min on 16 vCPUs (Intel Xeon).", "r²SCAN+U single point with Berry-phase polarisation, 74 runs (34 atoms, 3×3×3 k-mesh, spin-polarised): 9 to 68 s each on 16 vCPUs, summing to 44 min.", "HSE06 single point (34 atoms, 9 k-points, spin-polarised): 1.7 min on 16 vCPUs (Intel Xeon).", "HSE06 DFPT permittivity and Born charges with their ground state (34 atoms, 9 k-points, further k-points of its own for the field's response, spin-polarised): 9.0 min on 32 vCPUs (Intel Xeon).", "PBEsol+U single point (34 atoms, 25 k-points, spin-polarised): 31 s on 4 vCPUs (Intel Xeon).", "PBEsol+U single point (34 atoms, 98 k-points, spin-polarised): 35 s on 16 vCPUs (Intel Xeon).", "PBEsol+U relaxation (34 atoms, 25 k-points, spin-polarised, 6 steps): 25 s on 16 vCPUs (Intel Xeon).", "PBEsol+U single point with band energies, 2 runs (34 atoms, 98 k-points, bands at 45 k-points, spin-polarised): 67 to 86 s each on 16 vCPUs (Intel Xeon).", "PBEsol+U DFPT Γ-point phonons, permittivity and Born charges with their ground state (34 atoms, 25 k-points, further k-points of its own for the field's response, spin-polarised): 6.7 min on 16 vCPUs (Intel Xeon).", "PBEsol+U single point with Berry-phase polarisation (34 atoms, 3×3×3 k-mesh, spin-polarised): 32 s on 4 vCPUs (Intel Xeon).", "PBEsol+U single point with Berry-phase polarisation, 4 runs (34 atoms, 3×3×3 k-mesh, spin-polarised): 22 to 49 s each on 16 vCPUs, summing to 2.1 min.", "Together these used 25 vCPU-hours."]}}